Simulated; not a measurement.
{"formula": "FeGe", "space_group": "P6/mmm", "property": "relaxed structure and ground state", "method": {"name": "r²SCAN", "program": "ABINIT 10.8.3", "in_general": "The crystal is relaxed with density functional theory in ABINIT, a plane-wave PAW code, using r²SCAN, a meta-GGA functional, with spin. DFT starts from a learned potential's guess (PET-MAD or PET-OMat) where that lies near the starting structure, and from the starting structure too where the guess goes far. A few collinear magnetic orders are tried wherever a moment survives, and the relaxation keeps the starting symmetry unless such an order lowers it. All this is at 0 K, for perfectly ordered crystals, without zero-point energy, spin–orbit coupling, a Hubbard U or long-range dispersion forces. ABINIT's PAW files are the JTH set, which was made with PBE.", "caveats": ["In our tests r²SCAN made most magnetic metals' net moments too large, a few by over half. A weak moment can be several times too large, and even a large one may not be real.", "r²SCAN puts the magnetic metals Cr, Fe and Co too low in energy beside many of their compounds, so one that has been made can seem unstable, most of all where that element is among its competing phases. In our tests, the formation energies of CoSb, Co₂P, Zr₂Co, HfCo₂, FeGe, FeSi and Cr₃Si lay about 0.1 to 0.2 eV per atom above measured ones, but those of Pt's alloys with Cr or Fe (CrPt₃, FePt, FePt₃ and Fe₃Pt) lay about as far below."]}, "notes": ["r²SCAN puts the magnetic metals Cr, Fe and Co too low in energy beside many of their compounds, so one that has been made can seem unstable, most of all where that element is among its competing phases. In our tests, the formation energies of CoSb, Co₂P, Zr₂Co, HfCo₂, FeGe, FeSi and Cr₃Si lay about 0.1 to 0.2 eV per atom above measured ones, but those of Pt's alloys with Cr or Fe (CrPt₃, FePt, FePt₃ and Fe₃Pt) lay about as far below.", "In our tests r²SCAN made most magnetic metals' net moments too large, a few by over half. A weak moment can be several times too large, and even a large one may not be real."], "structure": {"cell": {"a": 4.993, "c": 4.088}, "sites": [["Fe", "3f", 0.5, 0, 0], ["Ge", "1a", 0, 0, 0], ["Ge", "2d", "1/3", "2/3", 0.5]], "relaxed_in": "r²SCAN", "starting_structure": "a calculated one from the Materials Project", "before_relaxation": {"space_group": "P6/mmm", "cell": {"a": 4.998, "c": 4.116}, "sites": [["Fe", "3f", 0.5, 0, 0], ["Ge", "1a", 0, 0, 0], ["Ge", "2d", "1/3", "2/3", 0.5]]}}, "values": {"volume_Å3_per_atom": 14.71, "density_g_per_cm3": 7.25, "formation_energy_eV_per_atom": 0.009, "band_gap_eV": 0.0, "magnetic_order": "antiferromagnetic", "net_spin_moment_μB_per_formula_unit": 0.0, "largest_atomic_spin_moment_μB": 2.36}, "notes_on_the_results": {"notes": ["Relaxed FeGe: space group P6/mmm, 6 atoms in the primitive cell, 14.71 Å³ per atom, 7.25 g/cm³", "Neighbours: Fe has 4 Fe at 2.50 Å and 6 Ge at 2.50 Å. Ge1 has 6 Fe at 2.50 Å. Ge2 has 6 Fe at 2.50 Å and 3 Ge at 2.88 Å.", "Formation energy: 0.009 eV per atom, from ferromagnetic bcc Fe (space group Im-3m) and Ge (space group Fd-3m).", "Magnetism: undecided, since the lowest states are too close to rank with confidence. One has a net moment of 2.3 μB per formula unit, and the results here are for another, which is antiferromagnetic, with no net moment. Spins are parallel out to 2.50 Å, and opposed in all of the Fe–Fe pairs at 4.09 Å and in none at 4.32 Å. The spins form alternating (001) layers, 4.1 Å apart. The moments within atomic spheres, whose radii are about 0.4 of each atom's shortest bond and so grow with it, are Fe ±2.36, Ge1 ±0.14 μB.", "This is the lowest state found from 14 collinear starts. On the structure relaxed from parallel spins, rougher runs with fewer k-points give the states these energies in meV per Fe, by the share of Fe–Fe pairs that are opposed: this order (none at 2.49 Å, all at 4.12 Å and none at 4.32 Å), −0.7; parallel, 0; 1/3 at 2.49 Å, all at 4.12 Å and 2/3 at 4.32 Å, +83; 1/3 at 2.49 Å, none at 4.12 Å and 2/3 at 4.32 Å, +127. With each relaxed and with the full k-points, this state lies 3.0 meV per Fe below parallel spins. The list leaves out further states, from +134 up.", "Band gap (r²SCAN): none, so it is a metal. The density of states at the Fermi level, averaged over about 0.1 eV, is 0.61 per eV per atom."]}, "run_times": {"this_calculation": ["ABINIT, r²SCAN single point, 18 runs: from 1.9 min (6 atoms, 392 k-points, light settings) to 1.9 h (12 atoms, 192 k-points, spin-polarised, light settings) on 16 vCPUs, summing to 12 h.", "The learned potential PET-OMat, finite-difference Hessian to precondition DFT's relaxation, 7 runs: from 8 s (6 atoms) to 10 s (12 atoms) on 4 vCPUs (AMD EPYC), summing to 63 s.", "ABINIT, r²SCAN relaxation, 7 runs (spin-polarised): from 7.0 min (6 atoms, 288 k-points, 3 steps) to 2.1 h (12 atoms, 144 k-points, 5 steps) on 16 vCPUs, summing to 5.6 h.", "ABINIT, r²SCAN single point with band energies (12 atoms, 320 k-points, bands at 88 k-points, spin-polarised): 21 min on 16 vCPUs (AMD EPYC).", "Together these used 282 vCPU-hours."]}}